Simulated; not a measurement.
{"step": "cyclo[C(CH(CH3)2)CH2CH2CH(CH3)CHCH]* → cyclo[C(CH(CH3)2)CH2CH2C(CH3)CHCH]* + H*", "face": "Ru(10-15)", "about": "Part of a network of reactions for the thermal atomic layer deposition of Ru on itself. The slab was cut from the crystal at rev-vdW-DF2's lattice (a = 2.711, c = 4.276 Å), and is 7.2 Å thick, with its lowest 50% of atoms held. It has narrow (0001) terraces, between steps of both close-packed sorts. In rev-vdW-DF2's tests of this slab with Cl, CO and an adatom, a finer k-mesh than the energies' moved an energy of adsorption by up to 0.01 eV (0.6%), a wider cell (where the site was the same) by 0.01 eV (0.6%), and more held layers by 0.13 eV (7.0%), where the percentages are of those energies' mean size.", "method": "Plane-wave PAW DFT in our DFT code. rev-vdW-DF2 made the structures and vibrations, from starts that learned potentials proposed, and r²SCAN+rVV10, optB88-vdW and RPBE are single points on those structures. optB88-vdW is close kin to rev-vdW-DF2, so their agreement shows little, and RPBE has no dispersion, so it binds large fragments too weakly. A star marks what is adsorbed. Each fragment is alone in its cell on a clean face, where a film that grows is crowded and rough. Energies are electronic, with no zero-point energy unless they say so. The slab is Ru100, with its lowest 50 atoms held, in a cell of 1.69 nm² by 25 Å, with a dipole correction. Its k-mesh is 2×2 shifted for structures and 2×2 shifted for energies, which are extrapolated from a Gaussian smearing of 0.2 eV. Each energy had a search for lower electronic states. rev-vdW-DF2's also tested for a magnet, and the other methods have spin only where it found one. Wavenumbers are with the slab held still, so by the reduced mass the stretch of a bond to one of its atoms is too low, by up to about half where that atom is much the lighter. Reactants and products are each at their lowest found, and apart, from runs that aren't among those timed here. Atoms count as bonded within 1.22 times the sum of their covalent radii plus 0.1 Å, and hollows of different stacking aren't told apart.", "search": "The learned potential PET-MAD began 18 scans and 40 guesses with the bonds half made, and refined the lowest, which it also tried at 24 other places. Another learned potential climbed from 32 copies of the lowest tops. DFT tried 4 of the lowest paths, and a lower one may exist. Moves between sites and conformers are taken to be faster than the step. One calculator jumped between all these structures, which is the likely cause of any warning on its trajectory's energy.", "known_errors": ["Against 15 barriers of small molecules on Ru, Rh, Ir and NiAl, derived from measurements (three are those of functionals that match molecular beams, one of them RPBE), the mean absolute error was 0.41 eV (46% of the mean size) in rev-vdW-DF2, 0.50 (55%) in r²SCAN+rVV10, 0.35 (39%) in optB88-vdW and 0.16 (18%) in RPBE. On average rev-vdW-DF2 put the 7 from the gas 0.56 eV (77%) too low, the 5 splittings on the surface 0.29 eV (31%) too low and the 3 recombinations 0.28 eV (22%) too high. In rev-vdW-DF2, 29 differences between them of over 0.2 eV (0.87 on average) were 58% off, and 86% had the right sign. So rev-vdW-DF2 missed our pass mark (0.2 eV and 25%, with differences under 50% off and 85% right in sign). RPBE met it. Trends between faces are barely tested. No measured case had a halogen, a precursor or a large ligand, or was on Mo or a silicide.", "A random 162 steps were searched again on PET-MAD alone, about three times as hard and from another seed. In rev-vdW-DF2 its top was over 0.1 eV lower (about 14% of a typical barrier) in 24, and that much higher in 11. Only 10 of the lower ones were converged saddles that lead to the products, and those were at most 0.5 eV lower.", "As a test of the program alone, VASP made r²SCAN+rVV10 single points on the same structures for 1099 steps of smaller fragments without spin. Its barriers differed from our DFT code's by a mean 0.004 eV (0.6% of their mean size), and by at most 0.03."], "outcome": "The top is a saddle that was converged on DFT's forces, with a negative curvature along its mode. DFT relaxations from its two sides gave the structures before and after it. Those could stop at 0.05 eV/Å, so either may be a shelf and no true minimum.", "top_above_the_reactants_eV": {"rev-vdW-DF2": 0.26, "r²SCAN+rVV10": 0.28, "optB88-vdW": 0.32, "RPBE": 0.32, "range": "0.06 eV, 20% of their mean size (0.06 eV without RPBE)"}, "reaction_energy_eV": {"rev-vdW-DF2": -0.49, "r²SCAN+rVV10": -0.59, "optB88-vdW": -0.39, "RPBE": -0.3, "range": "0.29 eV, 66% of their mean size (0.20 eV without RPBE)", "signs": "agree"}, "rates": {"about": "By transition-state theory, at kT/h over the highest in free energy of the top and the two sides, with no tunnelling, diffusion or count of equivalent paths. Where two fragments meet, a constant is per site, and is to be multiplied by both coverages. The adsorbate's atoms vibrate harmonically on a rigid slab, with imaginary modes and those under 50 cm⁻¹ raised to that, which understates the entropy of what is loosely bound.", "°C": [200, 300, 400], "forward": {"rev-vdW-DF2_zero_point_change_to_the_top_eV": -0.14, "rev-vdW-DF2_prefactor_over_the_top_at_300_°C_per_s": "1.6e+13", "log10_rate_constant_per_s": {"rev-vdW-DF2": [11.8, 12.1, 12.3], "r²SCAN+rVV10": [11.6, 11.9, 12.2], "optB88-vdW": [11.1, 11.5, 11.9], "RPBE": [11.2, 11.6, 11.9], "range": [0.7, 0.6, 0.4], "range_without_RPBE": [0.7, 0.6, 0.4]}}, "backward": {"rev-vdW-DF2_zero_point_change_to_the_top_eV": 0.02, "rev-vdW-DF2_prefactor_over_the_top_at_300_°C_per_s": "2.8e+13", "log10_rate_constant_per_s": {"rev-vdW-DF2": [5.2, 6.7, 7.8], "r²SCAN+rVV10": [3.9, 5.6, 6.8], "optB88-vdW": [5.6, 7.0, 8.0], "RPBE": [6.6, 7.9, 8.7], "range": [2.7, 2.3, 1.9], "range_without_RPBE": [1.7, 1.4, 1.2]}}}, "in_rev-vdW-DF2": {"apart": {"cyclo[C(CH(CH3)2)CH2CH2CH(CH3)CHCH]*": "C to 1 Ru (×3); C to 2 Ru", "cyclo[C(CH(CH3)2)CH2CH2C(CH3)CHCH]*": "C to 1 Ru (×4); H to 1 Ru", "H*": "H to 2 Ru"}, "along_the_path": {"before": {"eV_against_the_top_on_the_structures_mesh": -0.08, "parting_C5–H6_Å": 1.23, "bonded": "C to 1 Ru (×4); H to 1 Ru"}, "top": {"eV_against_the_top_on_the_structures_mesh": 0.0, "parting_C5–H6_Å": 1.51, "bonded": "C to 1 Ru (×4); H to 1 Ru"}, "after": {"eV_against_the_top_on_the_structures_mesh": -0.48, "parting_C5–H6_Å": 2.51, "bonded": "C to 1 Ru (×4); H to 3 Ru"}}, "at_the_top": {"bonds_to_the_slab_Å": {"C5–Ru(s)": [2.3], "H6–Ru(s)": [1.69], "C7–Ru(s)": [2.23], "C9–Ru(s)": [2.16], "C11–Ru(s)": [2.23]}, "own_bonds_Å": {"C1–C5": 1.52, "C5–C7": 1.45, "C7–C9": 1.46, "C9–C11": 1.43, "C11–C12": 1.53, "C12–C14": 1.53, "C12–C18": 1.54, "C11–C22": 1.53, "C5–C25": 1.52, "C22–C25": 1.53}, "bader_charge_e": -0.24, "bader_charges_e": {"C1": 0.02, "C5": -0.06, "C7": -0.12, "C9": -0.13, "C11": -0.11, "C12": 0.07, "C14": 0.01, "C18": 0.03, "C22": 0.04, "C25": 0.05}, "work_function_eV": {"clean": 4.87, "with_it": 4.13}, "d_band_centre_of_the_bonded_atoms_when_clean_eV": -1.33, "largest_move_of_a_slab_atom_Å": 0.09, "wavenumbers_cm-1": "735i 41 49 63 99 111 134 183 196 219 222 233 258 271 324 352 366 412 443 461 502 539 593 624 658 714 758 782 848 849 898 908 917 936 967 987 1028 1032 1053 1078 1094 1119 1141 1159 1201 1219 1247 1259 1274 1280 1324 1344 1353 1363 1384 1392 1406 1420 1422 1429 1433 1437 1443 1445 1790 2486 2751 2878 2894 2913 2933 2958 2961 2967 2970 2988 2996 3006 3019 3025 3042", "structure_Å": "C1 0.00 0.00 2.84; H2 -0.58 -0.75 2.28; H3 -0.38 0.02 3.87; H4 1.05 -0.32 2.87; C5 -0.14 1.38 2.22; H6 0.89 1.19 1.13; C7 -1.47 1.75 1.78; H8 -2.24 0.97 1.74; C9 -1.94 3.12 1.88; H10 -3.02 3.27 2.00; C11 -1.04 4.21 2.04; C12 -1.59 5.54 2.55; H13 -2.48 5.83 1.90; C14 -0.58 6.69 2.52; H15 -0.01 6.72 1.57; H16 0.14 6.62 3.35; H17 -1.10 7.66 2.61; C18 -2.19 5.40 3.96; H19 -2.58 6.36 4.32; H20 -1.40 5.07 4.67; H21 -3.00 4.66 3.99; C22 0.41 3.89 2.40; H23 1.09 4.02 1.53; H24 0.79 4.61 3.14; C25 0.60 2.48 2.98; H26 0.19 2.46 4.01; H27 1.67 2.24 3.06; Ru(s) -0.26 1.45 -0.08; Ru(s) -1.50 3.84 -0.11"}}, "notes": ["Whatever has over nine atoms other than H is in a wider cell than the rest. Each energy is taken against its own cell's clean slab."], "run_times": ["a search for a fragment's poses with the learned potential PET-MAD (127 atoms): 1,165 s on 16 vCPUs (AMD EPYC).", "a search for a step's saddles with the learned potential PET-MAD (127 atoms): 2,293 s on 16 vCPUs (Intel Xeon).", "rev-vdW-DF2 search for a saddle and its ends in our DFT code, with the learned potential PET-MAD choosing the steps, 2 runs (127 atoms): 742 to 1,716 s each on 16 vCPUs (AMD EPYC, Intel Xeon).", "rev-vdW-DF2 relaxation of a slab in our DFT code (100 atoms): 60 s on 16 vCPUs (AMD EPYC).", "rev-vdW-DF2 single point on a slab in our DFT code, with a search for lower electronic states, 3 runs (100 to 127 atoms): 44 to 1,177 s each on 16 vCPUs (AMD EPYC, Intel Xeon).", "r²SCAN+rVV10 single point on a slab in our DFT code, with a search for lower electronic states, 2 runs (100 to 127 atoms): 226 to 401 s each on 16 vCPUs (AMD EPYC, Intel Xeon).", "optB88-vdW single point on a slab in our DFT code, with a search for lower electronic states, 2 runs (100 to 127 atoms): 54 to 207 s each on 16 vCPUs (AMD EPYC, Intel Xeon).", "RPBE single point on a slab in our DFT code, with a search for lower electronic states, 2 runs (100 to 127 atoms): 53 to 59 s each on 16 vCPUs (AMD EPYC, Intel Xeon).", "searches for saddles and their ends with a learned potential, and not DFT (127 atoms): 26 s on one shared H100.", "rev-vdW-DF2 force constants of an adsorbate by finite differences in our DFT code, 5 runs (127 atoms): 1,152 to 2,232 s each on 16 vCPUs (AMD EPYC, Intel Xeon)."]}